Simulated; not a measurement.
{"formula": "VFe4Pd5", "space_group": "P4/mmm", "property": "relaxed structure and formation energy", "method": {"name": "r²SCAN", "program": "dft", "known_error": "On magnetic metals in our tests, it missed measured formation enthalpies by 0.08 eV per atom and volumes by 2% on average. Its competing phases and elements may have used any of our builds. Put on one zero, their energies agreed within 0.13 meV per atom in nine of ten, but about one magnetic run in fifty ended in another state."}, "notes": ["A learned potential took the relaxation's first steps, and DFT finished it. No distortion of lower symmetry was looked for, except any that an order of spins or orbitals brings, so the crystal may be unstable against one.", "The hull is built from a list of measured and predicted phases of these elements, in the same method. Most of those were relaxed by a learned potential and then loosely by DFT, which in a few left the potential's cell as it was.", "In our tests the cohesive energies of 22 transition metals missed by 0.4 eV per atom on average, and a compound carries its elements' errors in proportion.", "The states at the Fermi level are averaged over about 0.1 eV.", "A label such as Fe1 counts that element's sites, in the structure's order.", "The formation energy is relative to bcc V, ferromagnetic bcc Fe and fcc Pd (ferromagnetic in r²SCAN, unlike the real metal; the moments lower that metal by about 10 meV per Pd atom).", "Our list of phases has no other structure of this formula, so none was compared.", "r²SCAN puts the magnetic metals Cr, Fe and Co too low in energy beside many of their compounds, so one that has been made can seem unstable, most of all where that element is among its competing phases. In our tests, the formation energies of CoSb, Co₂P, Zr₂Co, HfCo₂, FeGe, FeSi and Cr₃Si lay about 0.1 to 0.2 eV per atom above measured ones, but those of Pt's alloys with Cr or Fe (CrPt₃, FePt, FePt₃ and Fe₃Pt) lay about as far below.", "r²SCAN can give a metal moments that are too large, or that the real one lacks, and can choose the wrong order."], "caution": "Some of these results are doubtful; see the notes after them.", "values": {"formation_energy_eV_per_atom": -0.127, "energy_above_hull_meV_per_atom": 57, "cohesive_energy_eV_per_atom": 4.51, "band_gap_eV": 0.0, "states_at_fermi_level_per_eV_per_atom": 0.7, "unenhanced_sommerfeld_coefficient_mJ_per_K2_per_mol_of_atoms": 1.66, "density_g_per_cm3": 9.75, "volume_Å3_per_atom": 13.74, "magnetic_order": "antiferromagnetic", "kind_of_order_is_decided_in_this_method": false, "net_moment_μB_per_formula_unit": 0.0, "dimensions_of_bonding": 3, "is_polar": false, "nearest_neighbours_Å": {"Fe–Pd": 2.67, "V–Pd": 2.69}, "neighbours": {"V": "8 Pd at 2.69 Å and 4 V at 2.70 Å [cuboctahedron]", "Fe1": "8 Pd (4 at 2.67 and 4 at 2.70 Å) and 4 Fe at 2.70 Å [cuboctahedron]", "Fe2": "8 Pd at 2.68 Å and 4 Fe at 2.70 Å [cuboctahedron]", "Pd1": "8 Fe at 2.68 Å and 4 Pd at 2.70 Å [cuboctahedron]", "Pd2": "4 V at 2.69 Å, 4 Pd at 2.70 Å and 4 Fe at 2.70 Å [cuboctahedron]", "Pd3": "8 Fe (4 at 2.67 and 4 at 2.68 Å) and 4 Pd at 2.70 Å [cuboctahedron]"}, "shortest_distances_of_other_pairs_Å": {"V–Fe": 3.81}, "lowest_mixture_of_other_formulas": [{"formula": "VFe2Pd6", "space_group": "Fmmm", "share_of_atoms": 0.704, "formation_energy_eV_per_atom": -0.229, "structure_is_from": "Alexandria"}, {"formula": "VFe7", "space_group": "I4/mmm", "share_of_atoms": 0.174, "formation_energy_eV_per_atom": -0.08, "structure_is_from": "our own calculations"}, {"formula": "Fe3Pd", "space_group": "P4/nmm", "share_of_atoms": 0.122, "formation_energy_eV_per_atom": -0.07, "structure_is_from": "our own calculations"}], "energy_above_that_mixture_meV_per_atom": 57}, "structure": {"cell": {"a": 2.698, "c": 18.863}, "sites": [["V", "1a", 0, 0, 0], ["Fe", "2g", 0, 0, 0.2019], ["Fe", "2g", 0, 0, 0.4006], ["Pd", "1d", 0.5, 0.5, 0.5], ["Pd", "2h", 0.5, 0.5, 0.1003], ["Pd", "2h", 0.5, 0.5, 0.3012]], "relaxed_in": "r²SCAN", "before_relaxation": {"source": "a calculated one from the Alexandria database", "space_group": "P4/mmm", "cell": {"a": 2.709, "c": 18.988}, "sites": [["V", "1a", 0, 0, 0], ["Fe", "2g", 0, 0, 0.2019], ["Fe", "2g", 0, 0, 0.4005], ["Pd", "1d", 0.5, 0.5, 0.5], ["Pd", "2h", 0.5, 0.5, 0.1005], ["Pd", "2h", 0.5, 0.5, 0.3009]]}}, "notes_on_the_results": {"notes": ["The magnetic order is undecided, since the lowest states are too close to rank with confidence."]}, "run_times": {"relaxation_and_ground_state": ["The learned potential PET-OMat, first guess at the structure, which DFT may not use (10 atoms): 9 s on 4 vCPUs (AMD EPYC).", "r²SCAN single point, 10 runs (10 atoms): from 11 s (72 k-points, spin-polarised) to 54 s (400 k-points, spin-polarised, light settings) on 4 vCPUs, summing to 5.0 min.", "r²SCAN single point, 18 runs (spin-polarised): from 9 s (20 atoms, 200 k-points, light settings) to 2.3 min (40 atoms, 128 k-points, light settings) on 16 vCPUs, summing to 8.8 min.", "r²SCAN relaxation, 4 runs (spin-polarised): from 13 s (10 atoms, 288 k-points, 4 steps) to 1.7 min (20 atoms, 338 k-points, 4 steps) on 16 vCPUs, summing to 3.4 min.", "r²SCAN single point, 6 runs (20 atoms, 200 k-points, spin-polarised, light settings): 41 s to 6.5 min each on 16 vCPUs, summing to 17 min.", "r²SCAN single point with band energies (20 atoms, 338 k-points, bands at 134 k-points, spin-polarised): 62 s on 16 vCPUs (AMD EPYC).", "Together these used 8.5 vCPU-hours."]}}